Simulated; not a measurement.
{"material": "amorphous SiO₂/largely crystalline HfO₂ with an oxide layer of 75% Ti and 25% Y", "family": "dipole layers between amorphous silica and largely crystalline hafnia", "design": {"dopant": "Ti", "codopant": "Y", "share": 25}, "added_cations_1e14_per_cm2": {"Ti": 5.44, "Y": 1.81}, "method": "Learned potentials made this structure. NEP89 quenched the two films, and PET-MAD relaxed them, and then, with every mass set to 25 u, melted the middle of the stack at 5000 K, held it at 3200 K for 4.5 ps, cooled it to 1400 K in 9 ps and then to 100 K, and relaxed it. r²SCAN at 500 eV (PAW, Γ point, dipole correction) then relaxed it for up to 12 steps, towards 0.12 eV/Å. Atoms tagged 0 stayed where the potentials put them, and those tagged 2 moved as one body. The undoped stacks' and crystalline oxides' values were calculated beforehand in the DFT code, with the same PAW files. A threshold shift is the vacuum step of a blank, which is the same stack with a layer of HfO₂, less this stack's.", "check_against_measurements": "This method missed its check: for six elements, differences between mean shifts were 0.32 V off, where 0.25 was allowed and predicting no change gives 0.44. That supports a large change's direction, and not its size. The other quantities are unchecked. Measured with Ti alone, in other stacks: about +0.25 V for 1 nm of its oxide (Maeng et al., Applied Physics Letters 96, 082905, 2010). Measured with Y alone, in other stacks: −0.14 V for 0.1 nm of its oxide, and −0.22 V for 0.7 nm (Zheng et al., IEEE Transactions on Electron Devices, 2022).", "limits": "There is no silicon channel, gate metal or fixed charge, and the layer was put at the interface by hand. The potentials have no explicit long-range electrostatics. PET-MAD's energies favour large dipoles more than r²SCAN's do, so it probably exaggerates differences between layers. The slab's free faces can set its gap. The melt's height is fixed by an assumed volume for each oxide, which the added thickness mostly repeats.", "note": "This is one small glass. Its step scatters from glass to glass by 0.6 to 1.2 V, depending on the layer, so only the mean of many is a prediction. A state's shares are as the DFT code divides it among the atoms, and another division would give other shares.", "zero_of_the_shifts": "The blank only adds HfO₂ to HfO₂, which should shift nothing, yet its vacuum step lies 0.26 ± 0.05 V from that of the stack with no layer, for an unknown cause. So the zero of these shifts is unsure by about that much, and those from the blank were mostly more negative than the measured ones. This layer's mean shift is negative from the blank and positive from the stack with no layer, so the calculation doesn't show which way it moves a threshold.", "threshold_shift_of_all_cells_V": {"mean": -0.105, "standard_error": 0.063, "cells": 127, "mean_from_the_stack_with_no_layer": 0.158}, "r2SCAN": {"vacuum_step_hafnia_less_silica_eV": -0.887, "slab_gap_eV": 2.72, "highest_filled_state_shares": {"O": 0.95, "Si": 0.0, "Hf": 0.04, "Ti": 0.01, "Y": 0.0}, "lowest_empty_state_shares": {"O": 0.21, "Si": 0.01, "Hf": 0.02, "Ti": 0.76, "Y": 0.0}, "threshold_shift_V": 0.113, "largest_force_left_eV_per_angstrom": 0.961, "dopants": {"Ti": {"effective_coordination_number": 4.16, "oxygen_bond_angstrom": 1.851, "share_of_its_oxygens_on_Si": 0.48, "share_of_its_oxygens_on_Hf": 0.43}, "Y": {"effective_coordination_number": 5.15, "oxygen_bond_angstrom": 2.267, "share_of_its_oxygens_on_Si": 0.55, "share_of_its_oxygens_on_Hf": 0.64}}, "Si_O_Si_bridges": 40, "oxygens_on_one_Si": 16, "O_O_bonds": 0}, "structure_from_the_learned_potentials": {"cell_angstrom": [10.5, 10.5, 29.0], "elements": "O O O O O O Si O O O O Si O Si O O O O O O Si Si O O O Si O O Si Si O O Si O O O Si Si O O O Si O Si O Si O O O O O Si Si Si O O Si Si O Si O Si O Si O O O Si O O O Si O O O Hf O O O Hf Hf Hf O O O Hf Hf O O O O O O O O O O O Hf O O Hf O Hf O Hf O O Hf Hf O O Hf O O Hf Hf Hf O O O O O Hf Hf Hf O O O O O O Hf O O O Hf Hf O O Hf Hf O O O O Ti Ti O O Y Y Ti O Ti O O Ti O O O O O O Ti O O", "tags": "10001101011011010100010001101011110100110100101110011000110110110010001012112222121121221212222111111221211221212112211222212111121221121112221211111111111111111111111", "positions_angstrom": [[0.587, 8.146, 16.509], [0.661, 9.747, 8.16], [6.392, 0.08, 5.896], [7.056, 6.276, 7.785], [0.34, 0.614, 12.382], [6.587, 4.322, 9.564], [3.548, 4.322, 8.407], [4.532, 9.534, 14.769], [1.014, 5.761, 5.537], [1.537, 9.488, 10.699], [5.979, 6.076, 11.402], [2.032, 4.522, 5.836], [0.423, 8.389, 12.766], [7.955, 10.001, 9.28], [0.21, 8.219, 6.042], [8.579, 1.082, 9.026], [8.786, 9.761, 6.885], [0.252, 7.087, 10.493], [6.623, 9.384, 8.31], [3.448, 2.837, 9.054], [7.683, 5.137, 8.716], [2.734, 6.307, 13.59], [4.848, 4.446, 7.438], [6.923, 8.059, 5.96], [3.56, 4.6, 5.184], [9.728, 7.124, 9.26], [4.008, 5.232, 9.685], [0.083, 6.417, 7.949], [1.496, 10.457, 9.414], [8.781, 2.547, 7.91], [6.821, 1.228, 12.913], [9.636, 5.845, 12.635], [4.955, 8.418, 13.63], [2.291, 2.453, 11.997], [0.452, 0.403, 5.782], [10.374, 3.232, 11.921], [10.4, 6.648, 6.339], [6.131, 1.59, 6.463], [8.155, 3.812, 13.139], [2.616, 10.091, 13.081], [1.228, 3.154, 5.387], [9.757, 4.153, 13.134], [7.602, 1.926, 7.022], [0.953, 1.858, 6.348], [8.984, 8.613, 9.252], [5.069, 4.354, 5.831], [8.66, 5.964, 9.703], [1.665, 6.09, 12.397], [5.565, 9.317, 12.427], [2.431, 1.623, 6.958], [10.278, 2.245, 7.402], [0.812, 1.942, 11.552], [6.94, 10.214, 12.328], [3.51, 1.493, 8.15], [5.62, 2.829, 5.511], [5.017, 1.381, 7.616], [9.593, 7.605, 16.868], [5.382, 4.875, 10.543], [8.871, 6.285, 5.852], [0.331, 6.9, 12.079], [0.897, 1.402, 9.987], [7.275, 6.494, 6.194], [3.49, 4.873, 13.56], [1.244, 9.743, 12.288], [2.263, 4.556, 7.448], [8.531, 4.134, 7.778], [7.412, 10.113, 10.791], [10.399, 9.663, 6.715], [6.222, 5.468, 5.439], [3.064, 0.186, 8.959], [3.74, 7.495, 13.129], [7.186, 9.444, 6.774], [0.137, 1.399, 20.201], [4.03, 10.216, 23.803], [4.132, 9.444, 20.641], [9.261, 7.437, 19.684], [9.267, 2.569, 21.802], [7.527, 7.776, 23.758], [7.532, 10.219, 23.806], [5.778, 3.817, 23.386], [3.822, 2.933, 17.196], [7.529, 1.158, 22.281], [1.796, 5.603, 17.42], [8.015, 1.379, 19.577], [4.028, 2.523, 23.753], [2.369, 9.154, 19.887], [4.033, 6.403, 22.28], [9.28, 0.039, 21.992], [0.274, 0.534, 17.81], [4.027, 4.966, 23.811], [3.101, 3.541, 19.064], [2.273, 2.563, 21.801], [0.533, 4.963, 23.816], [9.275, 7.817, 21.8], [5.782, 0.04, 21.989], [4.221, 7.415, 16.302], [7.043, 2.267, 15.608], [7.448, 6.613, 20.109], [1.608, 2.114, 18.985], [9.085, 8.702, 17.989], [0.438, 3.922, 19.208], [5.782, 9.068, 23.378], [5.776, 2.566, 21.798], [6.04, 5.239, 19.383], [7.528, 4.968, 23.815], [9.102, 3.165, 19.751], [9.569, 6.258, 17.765], [0.523, 2.521, 23.756], [9.277, 3.818, 23.39], [5.946, 9.232, 19.883], [5.781, 5.287, 21.996], [4.1, 4.508, 16.185], [7.53, 6.406, 22.286], [2.514, 7.512, 18.764], [6.416, 5.718, 17.524], [2.283, 9.065, 23.378], [0.534, 6.4, 22.283], [9.474, 10.398, 19.323], [1.793, 0.798, 15.216], [2.289, 7.812, 21.794], [7.522, 2.525, 23.758], [4.037, 7.774, 23.751], [9.281, 5.291, 22.003], [2.187, 5.494, 19.37], [4.029, 1.154, 22.278], [6.988, 1.842, 17.662], [9.744, 10.159, 15.466], [7.976, 9.233, 20.094], [0.465, 6.372, 20.208], [0.538, 7.771, 23.75], [4.391, 2.12, 13.892], [2.281, 5.285, 21.993], [9.28, 9.07, 23.383], [4.157, 5.836, 20.084], [7.471, 4.095, 20.088], [0.531, 10.212, 23.809], [4.903, 9.591, 16.899], [5.447, 5.868, 15.865], [2.684, 0.506, 19.171], [2.278, 0.037, 21.99], [0.529, 1.153, 22.283], [2.279, 3.817, 23.386], [2.676, 9.347, 16.871], [5.782, 7.816, 21.794], [5.044, 3.614, 11.534], [5.406, 8.267, 18.343], [2.413, 7.348, 16.734], [3.704, 3.315, 12.698], [6.187, 4.64, 14.363], [6.846, 9.951, 16.139], [7.275, 6.004, 13.023], [0.093, 4.226, 16.793], [6.698, 2.777, 13.993], [6.056, 7.384, 14.3], [0.914, 10.155, 16.352], [10.376, 4.118, 14.595], [2.058, 6.657, 14.987], [8.196, 9.355, 15.098], [7.972, 9.378, 13.281], [5.677, 3.17, 18.178], [1.757, 2.713, 17.064], [5.857, 0.269, 18.464], [8.78, 2.967, 17.727], [0.285, 9.08, 20.03], [3.404, 0.57, 14.499], [8.629, 7.576, 15.566], [4.278, 1.101, 16.37]]}, "structure_after_r2SCAN": {"cell_angstrom": [10.5, 10.5, 29.0], "elements": "O O O O O O Si O O O O Si O Si O O O O O O Si Si O O O Si O O Si Si O O Si O O O Si Si O O O Si O Si O Si O O O O O Si Si Si O O Si Si O Si O Si O Si O O O Si O O O Si O O O Hf O O O Hf Hf Hf O O O Hf Hf O O O O O O O O O O O Hf O O Hf O Hf O Hf O O Hf Hf O O Hf O O Hf Hf Hf O O O O O Hf Hf Hf O O O O O O Hf O O O Hf Hf O O Hf Hf O O O O Ti Ti O O Y Y Ti O Ti O O Ti O O O O O O Ti O O", "tags": "10001101011011010100010001101011110100110100101110011000110110110010001012112222121121221212222111111221211221212112211222212111121221121112221211111111111111111111111", "positions_angstrom": [[0.611, 7.58, 16.369], [0.661, 9.747, 8.16], [6.392, 0.08, 5.896], [7.056, 6.276, 7.785], [0.466, 0.355, 12.387], [6.596, 4.297, 9.541], [3.548, 4.322, 8.407], [4.563, 9.133, 14.734], [1.014, 5.761, 5.537], [1.61, 9.311, 10.609], [6.025, 5.892, 11.533], [2.032, 4.522, 5.836], [0.669, 8.128, 12.752], [7.967, 9.971, 9.269], [0.21, 8.219, 6.042], [8.564, 1.054, 9.026], [8.786, 9.761, 6.885], [0.245, 7.008, 10.48], [6.623, 9.384, 8.31], [3.448, 2.837, 9.054], [7.683, 5.137, 8.716], [2.751, 5.951, 13.434], [4.848, 4.446, 7.438], [6.923, 8.059, 5.96], [3.56, 4.6, 5.184], [9.726, 7.098, 9.258], [4.043, 5.196, 9.707], [0.083, 6.417, 7.949], [1.527, 10.363, 9.397], [8.781, 2.547, 7.91], [6.797, 0.979, 12.886], [9.777, 5.591, 12.604], [5.009, 8.053, 13.564], [2.305, 2.234, 11.996], [0.452, 0.403, 5.782], [10.349, 2.971, 11.813], [10.4, 6.648, 6.339], [6.131, 1.59, 6.463], [8.168, 3.635, 13.064], [2.843, 9.894, 12.872], [1.228, 3.154, 5.387], [9.778, 3.886, 13.036], [7.602, 1.926, 7.022], [0.953, 1.858, 6.348], [9.003, 8.582, 9.212], [5.069, 4.354, 5.831], [8.649, 5.952, 9.709], [1.802, 5.792, 12.127], [5.626, 9.022, 12.42], [2.431, 1.623, 6.958], [10.278, 2.245, 7.402], [0.834, 1.716, 11.55], [6.965, 9.98, 12.311], [3.51, 1.493, 8.15], [5.62, 2.829, 5.511], [5.017, 1.381, 7.616], [9.583, 6.986, 16.573], [5.404, 4.781, 10.57], [8.871, 6.285, 5.852], [0.455, 6.657, 12.02], [0.878, 1.252, 9.985], [7.275, 6.494, 6.194], [3.57, 4.564, 13.503], [1.403, 9.509, 12.212], [2.263, 4.556, 7.448], [8.531, 4.134, 7.778], [7.432, 9.973, 10.779], [10.399, 9.663, 6.715], [6.222, 5.468, 5.439], [3.064, 0.186, 8.959], [3.754, 7.184, 13.092], [7.186, 9.444, 6.774], [0.072, 0.637, 19.947], [3.9, 9.358, 23.5], [4.101, 8.262, 19.952], [9.152, 6.67, 19.389], [9.136, 1.711, 21.498], [7.396, 6.918, 23.454], [7.402, 9.36, 23.503], [5.647, 2.959, 23.082], [3.805, 2.427, 17.029], [7.399, 0.3, 21.977], [1.732, 4.782, 17.136], [7.908, 0.583, 19.348], [3.898, 1.665, 23.45], [2.322, 8.586, 19.346], [3.902, 5.545, 21.976], [9.149, -0.819, 21.689], [0.439, -0.191, 17.744], [3.897, 4.108, 23.508], [3.076, 2.947, 18.887], [2.142, 1.705, 21.497], [0.402, 4.105, 23.512], [9.144, 6.959, 21.497], [5.651, -0.818, 21.685], [3.949, 6.887, 16.068], [6.96, 1.964, 15.511], [7.23, 5.945, 19.802], [1.642, 1.452, 18.888], [9.014, 8.036, 17.69], [0.363, 3.168, 18.997], [5.652, 8.21, 23.075], [5.645, 1.708, 21.494], [5.909, 4.22, 19.211], [7.397, 4.11, 23.512], [9.043, 2.35, 19.503], [9.549, 5.597, 17.386], [0.392, 1.663, 23.453], [9.146, 2.96, 23.087], [5.986, 7.889, 19.465], [5.651, 4.429, 21.692], [4.21, 4.111, 16.201], [7.399, 5.548, 21.982], [2.329, 6.703, 18.486], [6.53, 4.806, 17.464], [2.153, 8.207, 23.075], [0.403, 5.542, 21.98], [9.407, 9.628, 19.12], [2.024, 0.086, 15.173], [2.158, 6.954, 21.49], [7.392, 1.666, 23.455], [3.906, 6.916, 23.448], [9.151, 4.432, 21.7], [2.087, 4.809, 19.18], [3.899, 0.296, 21.975], [6.856, 0.942, 17.458], [9.87, 9.693, 15.36], [7.925, 8.443, 19.827], [0.286, 5.57, 19.912], [0.408, 6.913, 23.447], [4.48, 1.904, 13.886], [2.151, 4.427, 21.69], [9.15, 8.211, 23.08], [4.083, 5.16, 19.818], [7.503, 3.383, 19.95], [0.4, 9.354, 23.506], [4.714, 8.963, 16.829], [5.516, 5.552, 15.968], [2.928, 0.089, 19.354], [2.147, -0.821, 21.686], [0.398, 0.295, 21.98], [2.148, 2.958, 23.082], [2.696, 8.852, 17.279], [5.652, 6.957, 21.49], [5.077, 3.426, 11.446], [5.834, 7.351, 17.57], [2.235, 6.496, 16.559], [3.778, 3.037, 12.628], [6.243, 4.436, 14.397], [7.065, 9.809, 16.102], [7.407, 5.804, 13.117], [0.014, 3.436, 16.618], [6.668, 2.55, 13.955], [6.101, 7.132, 14.35], [0.988, 9.54, 16.251], [10.419, 3.666, 14.465], [1.842, 6.121, 14.73], [8.269, 8.996, 15.023], [8.046, 9.153, 13.225], [5.58, 2.346, 18.136], [1.785, 1.998, 16.919], [5.756, -0.692, 18.375], [8.738, 2.071, 17.504], [0.228, 8.292, 19.731], [3.598, 0.213, 14.376], [8.665, 7.117, 15.245], [4.447, 0.611, 16.275]]}, "run_times": ["melt and quench of 2 cells with the learned potential PET-MAD, 64 runs (167 atoms): 3,027 to 7,310 s each on 4 vCPUs (AMD EPYC, Intel Xeon).", "r²SCAN relaxation, 128 runs (167 atoms): 113 to 884 s each on 16 vCPUs (AMD EPYC, Intel Xeon).", "HSE06 single point, 4 runs (167 atoms): 478 to 940 s each on 16 vCPUs (AMD EPYC, Intel Xeon)."]}